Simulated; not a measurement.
{"formula": "AgCuOS", "space_group": "P2_1/m", "property": "electric field gradients and quadrupole couplings", "method": {"name": "r²SCAN", "program": "dft", "known_error": "In our tests on 74 crystals, none a known magnet or with a U, 83 quadrupole couplings lay typically 10% from the measured ones, but small ones can be far off, and in four salts with nearly degenerate d orbitals Fe's Mössbauer splittings were mostly 1.6 to 3 times too large."}, "notes": ["The gradients are for atoms at rest. Vzz is the tensor's principal value of largest size. A coupling is the size of eQVzz/h, for the isotope's tabulated quadrupole moment Q (Stone, IAEA, INDC(NDS)-0833, 2021).", "The gradients are those of the magnetic state, whose order, uneven filling of the orbitals or slight distortion can give a site a gradient or an asymmetry that the structure's symmetry forbids. Where it makes a site's atoms differ, the largest is given. An NQR line leaves out the hyperfine field of that order, which would split it.", "The remaining notes are on the crystal's structure and ground state.", "r²SCAN binds monovalent Cu in oxides too weakly against divalent Cu and the metal, by about 0.1 eV for each Cu atom in our test against measurement. So it makes Cu₂O unstable against CuO and Cu, though the real one is stable.", "r²SCAN can give a metal moments that are too large, or that the real one lacks, and can choose the wrong order."], "caution": "Some of these results are doubtful; see the notes after them.", "structure": {"cell": {"a": 3.723, "b": 3.606, "c": 9.042, "beta": 90.1}, "sites": [["Ag", "2e", 0.2483, 0.25, 0.3524], ["Cu", "2e", 0.2546, 0.25, 0.932], ["O", "2e", 0.7528, 0.25, 0.9803], ["S", "2e", 0.2519, 0.25, 0.6711]], "relaxed_in": "r²SCAN", "starting_structure": "a calculated one from the Open Quantum Materials Database"}, "values": {"sites": {"Ag": {"Vzz_1e21_V_per_m2": 3.39, "asymmetry": 0.32}, "Cu": {"Vzz_1e21_V_per_m2": 7.56, "asymmetry": 0.98, "isotope": "63Cu", "quadrupole_coupling_size_MHz": 40.2, "highest_NQR_line_MHz": 23.1}, "O": {"Vzz_1e21_V_per_m2": 4.01, "asymmetry": 0.74, "isotope": "17O", "quadrupole_coupling_size_MHz": 2.48, "highest_NQR_line_MHz": 0.686}, "S": {"Vzz_1e21_V_per_m2": -4.23, "asymmetry": 0.18, "isotope": "33S", "quadrupole_coupling_size_MHz": 7.09, "highest_NQR_line_MHz": 3.56}}}, "ground_state": {"method": "r²SCAN", "program": "dft", "energy_above_hull_meV_per_atom": 280, "magnetic_order": "antiferromagnetic"}, "notes_on_the_results": {"notes": ["By Löwdin's projections, Cu's d orbitals hold 9.28 electrons, and dxy + dx²−y² − (dxz + dyz)/2 − dz² is +0.31, with z along the axis of Vzz. These counts move charge from anions to cations, so they compare only between sites with like neighbours, and to about 0.03 electron. A positive imbalance makes Vzz more positive, but uneven p orbitals, which aren't counted, often outweigh it.", "At Ag, O and S, a coarser mesh of k-points may change the gradient by up to a quarter, or by 0.04 × 10²¹ V/m² where it is small.", "Where the asymmetry is near 1, Vzz's sign and axis say little.", "The remaining notes are on the crystal's structure and ground state.", "The crystal's structure is within 0.1 Å of space group Pmmn.", "The crystal's relaxation began in space group P4/nmm with 8 atoms in the primitive cell, and didn't keep that symmetry.", "Against the structure on which the magnetic orders were first compared, the lowest one's relaxation strains the crystal by up to 1.6% and shifts atoms by up to 0.18 Å."]}, "run_times": {"this_property": ["r²SCAN single point with electric field gradients, 2 runs (16 atoms, spin-polarised): 59 s (360 k-points) and 86 s (720 k-points) on 16 vCPUs (AMD EPYC).", "r²SCAN single point (16 atoms, 384 k-points, spin-polarised): 76 s on 16 vCPUs (AMD EPYC).", "Together these used 59 vCPU-minutes."]}}